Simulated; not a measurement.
{"title": "Selective deposition: MoO₂Cl₂ [dichlorodioxomolybdenum] on a layer of the inhibitor SiMe₂(nOct)(NMe₂) [(dimethylamino)dimethyl(octyl)silane] on amorphous SiO₂ with 4.1 OH per nm²", "layer": {"each_molecule_binds_by": "SiMe₂(nOct)(NMe₂) + H* → SiC₁₀H₂₃* + C₂H₇N", "molecules_in_the_full_cell": 4, "molecules_per_nm2": 2.8, "note": "The layer is taken as given here, whether or not it would form and last at a process's temperature."}, "notation": "A star marks what is bound to the surface, and an inhibitor's group is written as its formula in square brackets.", "series": [{"series": "Selective deposition: MoO₂Cl₂ [dichlorodioxomolybdenum] on a layer of SiMe₂(nOct)(NMe₂) [(dimethylamino)dimethyl(octyl)silane] on each surface", "what_changes": "the surface"}, {"series": "Selective deposition: each precursor on a layer of SiMe₂(nOct)(NMe₂) [(dimethylamino)dimethyl(octyl)silane] on amorphous SiO₂ with 4.1 OH per nm²", "what_changes": "the precursor"}, {"series": "Selective deposition: MoO₂Cl₂ [dichlorodioxomolybdenum] on a layer of each inhibitor on amorphous SiO₂ with 4.1 OH per nm²", "what_changes": "the inhibitor"}], "method": {"slab": "The slab was cut from a glass that the learned potential PET-MAD-S 1.6 quenched from the melt, and that r²SCAN+rVV10 relaxed to zero stress. Its lower part is held, and the cut bonds there are capped with H or OH. That potential chose which silanols to condense, and annealed the top, and r²SCAN+rVV10 then chose among several forms. Learned potentials proposed the layer's packing. For this record DFT relaxed all but the 34 held atoms of the slab's 233 (Si₃₃C₄₀H₁₀₀O₆₀), in a periodic cell of 12.05 by 12.04 Å at 91° (1.45 nm²) that is 35 Å high. Those atoms and that height are the full layer's.", "dft": "Plane-wave PAW DFT, with a cutoff of 540 eV (around which the plane waves fade out), the Γ point alone, Gaussian smearing of 0.01 eV and a dipole correction. Each gas is one molecule in a box, at the same cutoff. Structures were converged on r²SCAN+rVV10's own forces, to 0.05 eV/Å, or at worst 0.1, unless a doubt says otherwise, by our optimiser, in which a learned potential only chooses the next point. Each energy is then a single point with a search for lower electronic states, magnetic ones included. The values in HSE06-D3(BJ), optB88-vdW, rev-vdW-DF2 and ωB97M-V are such single points on r²SCAN+rVV10's structures, and not those methods' own minima or saddles.", "search": "The structures were proposed by the potential PET-MAD (PET-MAD-S 1.6, learned from r²SCAN without spin), with D3(BJ) added. For binding, the whole precursor was dropped on the layer from up to 26 starts, and the lowest were briefly annealed with the layer. A reaction's own start counts as bound too, unless the potential's way in to it has a hump that would hinder it. A lower start behind such a hump is noted, or listed as a reaction if it binds by over 1.8 eV. Each search's energies count from the lowest, in DFT, of a few forms of the layer alone, among them any lower one that it had itself made. These reactions were searched, unless a note says otherwise: up to three sorts with the face itself, at the roomiest places that the layer leaves, and the likeliest of a few sorts of attack on the inhibitor. For each, the precursor was lowered into the layer from up to 26 starts, held with its bonds half made, and annealed. The lowest structures were climbed to saddles, or scanned along those bonds. Where the top was low, the precursor was also drawn back out by stages, to look for a higher point on its way in. DFT then converged the best path's top and its products, but didn't follow the path between them. A saddle has a negative curvature in DFT along the reacting bonds, and may have soft unstable motions besides. Where none was reached, the top is a structure that springs held, without the springs' energy, which can lie above or below the true saddle. Where the way in has a top too, the values are for the one whose free energy at 500 K is estimated to be higher, and each rate takes whichever is higher by its own method and temperature. A second learned potential also annealed some of the best structures, and its structure is used where DFT found that clearly lower. A lower pose or path, or another reaction altogether, may exist.", "warnings": "The optimiser's points go through the program's interface for dynamics, which can warn of a trajectory's energy whenever the search jumps to an unrelated structure. A real change of electronic state at a given structure shows against its single point, and is then listed as a doubt.", "states": "All of these are r²SCAN+rVV10's, unless a key names another method. An atom's number is its place in the cell, and a bonded neighbour is any atom within about 1.3 times the sum of the covalent radii, which at a saddle can be a mere contact. Energies count from the surface before the step, with any arriving gas far away. A slab's gap and edges are those of the whole thin slab at its k-points, surface states and underside included, so they aren't the material's own. The dipole is the whole cell's, and is positive where its positive end is on top. The room above a site is the mean distance to the inhibitors' nearest heavy atom from points 1.5, 3 and 4.5 Å above it, each counted up to 6 Å. Positions are those of the precursor and the atoms that hold it, with the vacuum along +z.", "rates": "Rates are by transition-state theory, from each named method's energies on r²SCAN+rVV10's structures, with a value for each temperature. The spread is the range of the methods' logarithms. rev-vdW-DF2 and optB88-vdW are close kin, so their agreement shows little. Gases are ideal, with their translation, rigid rotation, symmetry number and spin. Calculated vibrations are r²SCAN+rVV10's harmonic ones, of the whole molecule and of the surface's light atoms that it engages. A small imaginary one counts as real, and any under 50 cm⁻¹ is raised to that. Estimated vibrations come from a rule of ours, which turns a gas's rigid motions into soft vibrations and is fitted to calculated ones, so their prefactors are only typical ones. On 919 calculated states, most of them outside that fit, it misses the free energy's thermal part by 12% on average (about 13-fold in a rate at 280 °C), and by far more with bulky ligands, so it's shifted to match a like calculated state where there is one. Every site is taken to cover 0.2 nm², to match the calculated one, to ignore its neighbours and to trap each molecule that strikes it while it's empty. Desorption follows from that by detailed balance. “At once” marks a constant over kT/h, about 10¹³ s⁻¹, where this theory fails and no spread is given. A reaction's rate is how fast an unreacted site is converted for good, if that were its only reaction. A product can fall back until its by-product leaves, or until a further step uses it up, which is assumed to take a second. Only the time that a site spends unreacted is counted, so a rate can exceed that step's. The rate includes the wait for a molecule, so it can't exceed the collisions, and methods that all reach that limit may still differ on the barrier. Tunnelling, other conformers and a weakly bound molecule's free gliding are left out, so the spread isn't the whole error. These are single steps on an ideal face, and not rates of growth."}, "known_errors": ["This method's transition states missed our check against measurements: r²SCAN+rVV10 put 18 of 19, mostly of small molecules on silicon and metals, lower against the gas than experiments do, and was off by 0.38 eV on average (76% of their mean size, or 3.7 decades in a rate at 250 °C), and rev-vdW-DF2 by 0.30 eV (59%). A second check judged r²SCAN+rVV10's mean errors by pass marks that we fixed beforehand. Its measurements are mostly of small molecules, and its desorptions mostly of weakly bound ones, near 200 K. The 55 free-energy barriers to desorption from metals were 22% off, mostly too high, which passes, but is no better than guessing one value for all (rev-vdW-DF2 was 30% off, mostly too low, and misses). Without Au and Ag r²SCAN+rVV10's error is 32%, which would miss. The 31 on bare oxides and graphite were 18% off, which passes (rev-vdW-DF2 was 29% off, and misses). The 20 prefactors of desorption were 1.5 decades off, mostly too high, which only just passes, but is no better than guessing one value for all. The 16 free-energy barriers to a first reaction on metals were 26% off, mostly too low, which misses (rev-vdW-DF2 was 26% off, mostly too low, and misses). The 14 free-energy barriers to a layer's decomposition on metals were 51% off, mostly too high, which misses, and is no better than guessing one value for all (rev-vdW-DF2 was 50% off, and misses). The worst was four times too high, in a perfect layer that left its fragments no free site, and 3 more layers gave no value. The 10 chances that a precursor reacts at a collision were 4.2 decades off, too high in 8, which misses, and is no better than guessing one value for all (rev-vdW-DF2 was 4.0 decades off, too high in 8, and misses). About half of those references are our estimates from the dose that saturates a face, whereas the calculation is for its best site. The 12 chances that H₂ or CH₄ reacts at a collision with a metal were 1.6 decades off, too high in 12, which passes (rev-vdW-DF2 was 1.0 decades off, too high in 10, and passes). The 43 full layers' densities were 27% off, which misses. On metals the outcome was right for 42 of 43 molecules that react on heating, and 18 of 27 that leave whole, which misses. Another 5 of its slowest cases hadn't ended. No rate was checked for a precursor of Mo, Ru or Hf, on a native oxide, or for any precursor on a layer.", "The layer is one packing in a small periodic cell, on an ideal slab, and a missing molecule repeats in every cell. A real layer has a range of gaps, and boundaries and dirt, and can spread aside to make room. A co-reactant can also change it, as by hydrolysing a silane's remaining ligands. So these numbers don't say whether a real film grows. No barrier in a layer has been checked against a measurement.", "Forty cases on layers were searched again, from another seed and with twice the effort. In r²SCAN+rVV10, 76 bound states moved by 0.06 eV on average (5% of the binding), and three were lower by 0.2 to 0.9 eV. 126 reactions' tops moved by 0.15 eV (13% of their mean distance from the gas's level): 12 were lower by 0.2 to 1.3 eV, and 14 higher by 0.2 to 1.0. So the fastest rate at 250 °C moved over a hundredfold on 17 of 75 faces. Both searches share their potentials and their rules for sites, and can miss the same path.", "Outside the rates, energies are electronic ones, extrapolated to no smearing, with no zero-point, thermal or entropy terms and no spin–orbit coupling. They hold for this slab and coverage, and the slab's size wasn't varied for this case.", "These are calculated steps on ideal slabs, and no forecast of whether or where a film grows, even where the methods agree. A rule that we built on such steps called 22 of 50 published cases of selective deposition rightly (44%), where always saying “no selectivity” gets 25.", "The SiO₂ slab isn't in its lowest form. The values here count from the slab as it was prepared, unless they say otherwise."], "doubts": ["This is one patch of 1.5 nm² of one glass, whose sites differ from each other and from other patches'. It has strained small rings, and hollows about 5 Å deep."], "on_the_full_layer": {"the_layer_alone": {"room_above_the_roomiest_site_Å": 2.6, "gap_eV": {"r²SCAN+rVV10": 5.36, "HSE06-D3(BJ)": 6.26}, "band_edges_from_the_vacuum_eV": {"r²SCAN+rVV10": {"highest_filled": -6.48, "lowest_empty": -1.12}, "HSE06-D3(BJ)": {"highest_filled": -7.11, "lowest_empty": -0.85}}, "dipole_e_Å": 0.13}, "binding": {"value": {"quantity": "adsorption energy of the whole precursor, which is negative where it binds", "eV": {"r²SCAN+rVV10": -0.67, "HSE06-D3(BJ)": -0.8, "optB88-vdW": -0.84, "rev-vdW-DF2": -0.58, "ωB97M-V": -0.73}, "agreement": "The slab's 5 methods with dispersion agree on the sign, and span 0.26 eV, or 39% of r²SCAN+rVV10's value."}, "held_by": "no bond or hydrogen bond, going by distances", "shortest_distances_Å": {"its O to an inhibitor's H": 2.52}, "height_of_its_Mo_above_the_undisturbed_layer's_highest_heavy_atom_Å": -3.8, "bader_charge_of_the_bound_molecule_e": -0.02}, "reactions": [{"sort": "exchange of its Cl with the face's O–H", "equation": "O–H* + MoO₂Cl₂ → O–MoO₂Cl* + HCl"}, {"sort": "an attack across the Si–O bond that anchors the inhibitor", "equation": "O–[C₁₀H₂₃Si]* + MoO₂Cl₂ → O–MoOCl₂(O[C₁₀H₂₃Si])*", "outcome": "DFT converged a saddle. On the way in between the inhibitors, the potential found no hump that lay above both its own top of the reaction and a level 1.1 eV under the gas.", "doubts": ["Some of these results are doubtful; see the notes after them."], "values": [{"quantity": "energy of the saddle, from the layer and the gas apart", "eV": {"r²SCAN+rVV10": 1.34, "HSE06-D3(BJ)": 1.43, "optB88-vdW": 1.25, "rev-vdW-DF2": 1.54, "ωB97M-V": 1.3}, "agreement": "The slab's 5 methods with dispersion agree on the sign, and span 0.29 eV, or 22% of r²SCAN+rVV10's value."}, {"quantity": "barrier, from the bound precursor to the saddle", "eV": {"r²SCAN+rVV10": 2.01, "HSE06-D3(BJ)": 2.23, "optB88-vdW": 2.09, "rev-vdW-DF2": 2.12, "ωB97M-V": 2.03}, "agreement": "The slab's 5 methods with dispersion span 0.22 eV, or 11% of r²SCAN+rVV10's value."}, {"quantity": "reaction energy with all the products on the surface, from the layer and the gas apart", "eV": {"r²SCAN+rVV10": -0.24, "HSE06-D3(BJ)": -0.2, "optB88-vdW": -0.28, "rev-vdW-DF2": 0.04, "ωB97M-V": -0.24}, "agreement": "The slab's 5 methods with dispersion disagree on the sign, and span 0.32 eV, or 133% of r²SCAN+rVV10's value."}], "states": [{"state": "the reaction's top", "energy_eV": 1.34, "lengths_Å": {"Si166–O235": 1.9, "Mo234–O97": 2.18, "Si166–O97": 2.07}, "height_of_its_Mo_above_the_undisturbed_layer's_highest_heavy_atom_Å": -8.2, "bonded_neighbours_Å": {"O97": "Si79 1.64, Si166 2.07, Mo234 2.18", "Si166": "C167 1.86, C171 1.88, C182 1.91, O235 1.90, O97 2.07", "Mo234": "O236 1.68, O235 1.75, O97 2.18, Cl238 2.24, Cl237 2.26", "O235": "Mo234 1.75, Si166 1.90"}, "bader_charges_e": {"O97": -1.56, "Si166": 2.98, "Mo234": 2.56, "O235": -1.05}, "gap_eV": {"r²SCAN+rVV10": 1.42, "HSE06-D3(BJ)": 2.3}, "dipole_e_Å": -0.01}, {"state": "the products on the surface", "energy_eV": -0.24, "lengths_Å": {"Si166–O235": 1.68, "Mo234–O97": 1.87, "Si166–O97": 3.41}, "height_of_its_Mo_above_the_undisturbed_layer's_highest_heavy_atom_Å": -8.2, "bonded_neighbours_Å": {"O97": "Si79 1.62, Mo234 1.87", "Si166": "O235 1.68, C171 1.86, C167 1.87, C182 1.87", "Mo234": "O236 1.66, O235 1.83, O97 1.87, Cl238 2.31, Cl237 2.35", "O235": "Si166 1.68, Mo234 1.83"}, "bader_charges_e": {"O97": -1.36, "Si166": 3.01, "Mo234": 2.65, "O235": -1.28}, "gap_eV": {"r²SCAN+rVV10": 1.76, "HSE06-D3(BJ)": 2.67}, "dipole_e_Å": 0.09}], "notes_on_the_results": {"doubts": ["Its saddle wasn't followed down to the reactants and the products."]}}], "rates": {"celsius": [250, 400, 550], "gas_pressure_Pa": 10, "log10_collisions_with_a_site_per_second": [4.2, 4.2, 4.1], "the_whole_molecule": {"vibrations": "estimated", "entropy_of_adsorption_J_per_mol_K_at_400_C_and_1_bar": -163, "desorption": {"log10_prefactor_per_second_at_400_C": 16.4, "arrhenius_activation_energy_eV_at_400_C": {"r²SCAN+rVV10": 0.53, "optB88-vdW": 0.7, "HSE06-D3(BJ)": 0.66, "ωB97M-V": 0.58}, "log10_rate_constant_per_second": {"r²SCAN+rVV10": [11.3, 12.5, 13.2], "rev-vdW-DF2": [12.2, "at once", "at once"], "optB88-vdW": [9.7, 11.2, 12.1], "HSE06-D3(BJ)": [10.1, 11.5, 12.4], "ωB97M-V": [10.8, 12.1, 12.8], "spread": [2.5, null, null]}}, "log10_share_of_sites_taken_if_it_did_not_react": {"r²SCAN+rVV10": [-7.1, -8.3, -9.1], "rev-vdW-DF2": [-8.0, -9.0, -9.6], "optB88-vdW": [-5.5, -7.0, -8.0], "HSE06-D3(BJ)": [-5.9, -7.4, -8.3], "ωB97M-V": [-6.6, -7.9, -8.7], "spread": [2.5, 2.0, 1.6]}}, "reactions": [{"equation": "O–H* + MoO₂Cl₂ → O–MoO₂Cl* + HCl"}, {"equation": "O–[C₁₀H₂₃Si]* + MoO₂Cl₂ → O–MoOCl₂(O[C₁₀H₂₃Si])*, where the inhibitor's group is in square brackets", "note": "By r²SCAN+rVV10 at 400 °C its product mostly falls back, so its rate rests on the assumed further step, and would be higher if that is quicker.", "vibrations": "estimated", "over_its_transition_state_from_the_bound_molecule": {"log10_prefactor_per_second_at_400_C": 12.4, "log10_rate_constant_per_second": {"r²SCAN+rVV10": [-7.5, -3.1, -0.3], "rev-vdW-DF2": [-8.6, -3.9, -1.0], "optB88-vdW": [-8.3, -3.7, -0.8], "HSE06-D3(BJ)": [-9.7, -4.8, -1.7], "ωB97M-V": [-7.7, -3.2, -0.4], "spread": [2.2, 1.7, 1.4]}}, "log10_rate_per_site_per_second_if_it_were_the_only_reaction": {"r²SCAN+rVV10": [-14.7, -12.5, -12.6], "rev-vdW-DF2": [-16.6, -14.5, -14.3], "optB88-vdW": [-13.8, -12.1, -12.3], "HSE06-D3(BJ)": [-15.5, -12.8, -12.8], "ωB97M-V": [-14.3, -12.5, -12.6], "spread": [2.8, 2.4, 2.0]}}]}}, "on_the_layer_with_one_molecule_missing": {"the_layer_alone": {"room_above_the_roomiest_site_Å": 3.8, "gap_eV": {"r²SCAN+rVV10": 5.16, "HSE06-D3(BJ)": 6.06}, "band_edges_from_the_vacuum_eV": {"r²SCAN+rVV10": {"highest_filled": -6.56, "lowest_empty": -1.4}, "HSE06-D3(BJ)": {"highest_filled": -7.19, "lowest_empty": -1.13}}, "dipole_e_Å": -0.08}, "binding": {"value": {"quantity": "adsorption energy of the whole precursor, which is negative where it binds", "eV": {"r²SCAN+rVV10": -0.62, "HSE06-D3(BJ)": -0.77, "optB88-vdW": -0.73, "rev-vdW-DF2": -0.49, "ωB97M-V": -0.68}, "agreement": "The slab's 5 methods with dispersion agree on the sign, and span 0.28 eV, or 45% of r²SCAN+rVV10's value."}, "held_by": "bonding of its Mo to the face's O", "shortest_distances_Å": {"its Mo to the face's O": 2.52}, "height_of_its_Mo_above_the_undisturbed_layer's_highest_heavy_atom_Å": -5.7, "bader_charge_of_the_bound_molecule_e": -0.04, "notes_on_the_results": {"doubts": ["The search met a form of the layer that lies 0.50 eV below the one that it was given, and its energies count from that."]}}, "reactions": [{"sort": "exchange of its Cl with the face's O–H", "equation": "O–H* + MoO₂Cl₂ → O–MoO₂Cl* + HCl", "outcome": "DFT converged a saddle, which in the learned potential leads from the whole precursor to the products. On the way in between the inhibitors, the potential found no hump that lay above both its own top of the reaction and a level 1.1 eV under the gas.", "values": [{"quantity": "energy of the saddle, from the layer and the gas apart", "eV": {"r²SCAN+rVV10": 0.29, "HSE06-D3(BJ)": 0.22, "optB88-vdW": 0.24, "rev-vdW-DF2": 0.42, "ωB97M-V": 0.37}, "agreement": "The slab's 5 methods with dispersion agree on the sign, and span 0.20 eV, or 69% of r²SCAN+rVV10's value."}, {"quantity": "barrier, from the bound precursor to the saddle", "eV": {"r²SCAN+rVV10": 0.91, "HSE06-D3(BJ)": 0.99, "optB88-vdW": 0.97, "rev-vdW-DF2": 0.91, "ωB97M-V": 1.06}, "agreement": "The slab's 5 methods with dispersion span 0.15 eV, or 16% of r²SCAN+rVV10's value."}, {"quantity": "reaction energy with all the products on the surface, from the layer and the gas apart", "eV": {"r²SCAN+rVV10": 0.22, "HSE06-D3(BJ)": 0.11, "optB88-vdW": 0.12, "rev-vdW-DF2": 0.34, "ωB97M-V": 0.15}, "agreement": "The slab's 5 methods with dispersion agree on the sign, and span 0.23 eV, or 105% of r²SCAN+rVV10's value."}, {"quantity": "reaction energy with its last product in the gas, from the layer and the gas apart", "eV": {"r²SCAN+rVV10": 0.24, "HSE06-D3(BJ)": 0.06, "optB88-vdW": 0.13, "rev-vdW-DF2": 0.28, "ωB97M-V": 0.18}, "agreement": "The slab's 5 methods with dispersion agree on the sign, and span 0.22 eV, or 92% of r²SCAN+rVV10's value."}], "states": [{"state": "the reaction's top", "energy_eV": 0.29, "lengths_Å": {"H95–Cl204": 1.51, "Mo201–O96": 1.97, "O94–H95": 1.27, "H97–O94": 0.99, "Mo201–Cl204": 2.68, "O96–H97": 1.62}, "height_of_its_Mo_above_the_undisturbed_layer's_highest_heavy_atom_Å": -6.1, "bonded_neighbours_Å": {"O94": "H97 0.99, Si72 1.66", "H95": "Cl204 1.51", "O96": "Si74 1.62, Mo201 1.97", "H97": "O94 0.99", "Mo201": "O203 1.68, O202 1.68, O96 1.97, Cl205 2.28, Cl204 2.68", "Cl204": "H95 1.51, Mo201 2.68"}, "bader_charges_e": {"O94": -1.43, "H95": 0.54, "O96": -1.45, "H97": 0.66, "Mo201": 2.57, "Cl204": -0.53}, "gap_eV": {"r²SCAN+rVV10": 2.41, "HSE06-D3(BJ)": 3.38}, "dipole_e_Å": -0.51}, {"state": "the products on the surface", "energy_eV": 0.22, "lengths_Å": {"H95–Cl204": 1.31, "Mo201–O96": 1.9, "O94–H95": 1.84, "H97–O94": 0.97, "Mo201–Cl204": 3.31, "O96–H97": 1.74}, "height_of_its_Mo_above_the_undisturbed_layer's_highest_heavy_atom_Å": -6.3, "bonded_neighbours_Å": {"O94": "H97 0.97, Si72 1.62", "H95": "Cl204 1.31", "O96": "Si74 1.64, Mo201 1.90", "H97": "O94 0.97", "Mo201": "O202 1.68, O203 1.68, O96 1.90, Cl205 2.25", "Cl204": "H95 1.31"}, "bader_charges_e": {"O94": -1.47, "H95": 0.39, "O96": -1.4, "H97": 0.64, "Mo201": 2.58, "Cl204": -0.38}, "gap_eV": {"r²SCAN+rVV10": 2.48, "HSE06-D3(BJ)": 3.42}, "dipole_e_Å": -0.41}, {"state": "the surface without what leaves", "energy_eV": 0.24, "lengths_Å": {"Mo201–O96": 1.9, "H97–O94": 0.97, "O96–H97": 1.76}, "height_of_its_Mo_above_the_undisturbed_layer's_highest_heavy_atom_Å": -6.3, "bonded_neighbours_Å": {"O94": "H97 0.97, Si72 1.61", "O96": "Si74 1.65, Mo201 1.90", "H97": "O94 0.97", "Mo201": "O202 1.68, O203 1.68, O96 1.90, Cl205 2.25"}, "bader_charges_e": {"O94": -1.48, "O96": -1.38, "H97": 0.64, "Mo201": 2.57}, "gap_eV": {"r²SCAN+rVV10": 2.57, "HSE06-D3(BJ)": 3.51}, "dipole_e_Å": -0.19}], "positions_Å": {"the reaction's top": "Si72 8.32 6.34 14.75; Si74 7.32 1.86 14.78; O94 8.37 4.87 15.52; H95 8.84 4.45 16.63; O96 7.00 2.82 16.05; H97 7.62 4.22 15.50; Mo201 6.62 2.53 17.96; O202 6.22 3.79 18.99; O203 7.36 1.30 18.84; Cl204 9.06 3.66 17.89; Cl205 4.57 1.65 17.49"}, "notes_on_the_results": {"doubts": ["The search met a form of the layer that lies 0.50 eV below the one that it was given, and its energies count from that."]}}, {"sort": "an attack across the Si–O bond that anchors the inhibitor", "equation": "O–[C₁₀H₂₃Si]* + MoO₂Cl₂ → O–MoOCl₂(O[C₁₀H₂₃Si])*", "outcome": "DFT converged a saddle, which in the learned potential leads from the whole precursor to the products. On the way in between the inhibitors, the potential found no hump that lay above both its own top of the reaction and a level 1.1 eV under the gas.", "values": [{"quantity": "energy of the saddle, from the layer and the gas apart", "eV": {"r²SCAN+rVV10": 1.09, "HSE06-D3(BJ)": 1.12, "optB88-vdW": 0.98, "rev-vdW-DF2": 1.24, "ωB97M-V": 1.07}, "agreement": "The slab's 5 methods with dispersion agree on the sign, and span 0.26 eV, or 24% of r²SCAN+rVV10's value."}, {"quantity": "barrier, from the bound precursor to the saddle", "eV": {"r²SCAN+rVV10": 1.71, "HSE06-D3(BJ)": 1.89, "optB88-vdW": 1.71, "rev-vdW-DF2": 1.73, "ωB97M-V": 1.76}, "agreement": "The slab's 5 methods with dispersion span 0.18 eV, or 11% of r²SCAN+rVV10's value."}, {"quantity": "reaction energy with all the products on the surface, from the layer and the gas apart", "eV": {"r²SCAN+rVV10": -0.37, "HSE06-D3(BJ)": -0.35, "optB88-vdW": -0.41, "rev-vdW-DF2": -0.13, "ωB97M-V": -0.31}, "agreement": "The slab's 5 methods with dispersion agree on the sign, and span 0.28 eV, or 76% of r²SCAN+rVV10's value."}], "states": [{"state": "the reaction's top", "energy_eV": 1.09, "lengths_Å": {"Si133–O202": 2.17, "Mo201–O98": 2.28, "Si133–O98": 1.92}, "height_of_its_Mo_above_the_undisturbed_layer's_highest_heavy_atom_Å": -5.8, "bonded_neighbours_Å": {"O98": "Si79 1.65, Si133 1.92, Mo201 2.28", "Si133": "C134 1.86, C149 1.88, C138 1.90, O98 1.92, O202 2.17", "Mo201": "O203 1.68, O202 1.72, O98 2.28, Cl205 2.26, Cl204 2.27", "O202": "Mo201 1.72, Si133 2.17"}, "bader_charges_e": {"O98": -1.59, "Si133": 2.96, "Mo201": 2.53, "O202": -0.93}, "gap_eV": {"r²SCAN+rVV10": 1.64, "HSE06-D3(BJ)": 2.55}, "dipole_e_Å": -0.45}, {"state": "the products on the surface", "energy_eV": -0.37, "lengths_Å": {"Si133–O202": 1.7, "Mo201–O98": 1.9, "Si133–O98": 3.39}, "height_of_its_Mo_above_the_undisturbed_layer's_highest_heavy_atom_Å": -6.3, "bonded_neighbours_Å": {"O98": "Si79 1.62, Mo201 1.90", "Si133": "O202 1.70, C138 1.86, C134 1.86, C149 1.87", "Mo201": "O203 1.67, O202 1.82, O98 1.90, Cl204 2.31, Cl205 2.32", "O202": "Si133 1.70, Mo201 1.82"}, "bader_charges_e": {"O98": -1.37, "Si133": 3.01, "Mo201": 2.64, "O202": -1.24}, "gap_eV": {"r²SCAN+rVV10": 1.62, "HSE06-D3(BJ)": 2.52}, "dipole_e_Å": -0.55}], "notes_on_the_results": {"doubts": ["The search met a form of the layer that lies 0.50 eV below the one that it was given, and its energies count from that."]}}], "rates": {"celsius": [250, 400, 550], "gas_pressure_Pa": 10, "log10_collisions_with_a_site_per_second": [4.2, 4.2, 4.1], "the_whole_molecule": {"vibrations": "estimated", "entropy_of_adsorption_J_per_mol_K_at_400_C_and_1_bar": -199, "desorption": {"log10_rate_constant_per_second": {"r²SCAN+rVV10": [12.3, "at once", "at once"], "rev-vdW-DF2": ["at once", "at once", "at once"], "optB88-vdW": [11.2, 12.8, "at once"], "HSE06-D3(BJ)": [10.9, 12.6, "at once"], "ωB97M-V": [11.7, "at once", "at once"]}}, "log10_share_of_sites_taken_if_it_did_not_react": {"r²SCAN+rVV10": [-8.0, -9.5, -10.4], "rev-vdW-DF2": [-9.3, -10.5, -11.2], "optB88-vdW": [-7.0, -8.7, -9.7], "HSE06-D3(BJ)": [-6.7, -8.4, -9.5], "ωB97M-V": [-7.5, -9.0, -10.0], "spread": [2.6, 2.1, 1.7]}}, "reactions": [{"equation": "O–H* + MoO₂Cl₂ → O–MoO₂Cl* + HCl", "vibrations": "calculated and estimated", "over_its_transition_state_from_the_bound_molecule": {"log10_prefactor_per_second_at_400_C": 13.2, "arrhenius_activation_energy_eV_at_400_C": {"r²SCAN+rVV10": 0.92, "rev-vdW-DF2": 0.92, "optB88-vdW": 0.98, "HSE06-D3(BJ)": 0.99, "ωB97M-V": 1.06}, "log10_rate_constant_per_second": {"r²SCAN+rVV10": [4.4, 6.4, 7.6], "rev-vdW-DF2": [4.4, 6.4, 7.6], "optB88-vdW": [3.8, 5.9, 7.3], "HSE06-D3(BJ)": [3.7, 5.8, 7.2], "ωB97M-V": [3.0, 5.3, 6.7], "spread": [1.4, 1.1, 0.9]}}, "log10_reverse_rate_constant_per_second": {"r²SCAN+rVV10": [12.1, 12.3, 12.5], "rev-vdW-DF2": [12.0, 12.3, 12.5], "optB88-vdW": [11.6, 11.9, 12.2], "HSE06-D3(BJ)": [11.7, 12.0, 12.3], "ωB97M-V": [10.6, 11.2, 11.6], "spread": [1.5, 1.1, 0.9]}, "desorption_of_its_by_product": "at once", "log10_chance_that_a_colliding_molecule_reacts_before_it_leaves": {"r²SCAN+rVV10": [-7.9, -7.3, -6.9], "rev-vdW-DF2": [-9.1, -8.3, -7.7], "optB88-vdW": [-7.4, -6.9, -6.6], "HSE06-D3(BJ)": [-7.2, -6.8, -6.4], "ωB97M-V": [-8.7, -7.9, -7.4], "spread": [1.9, 1.5, 1.3]}, "log10_rate_per_site_per_second_if_it_were_the_only_reaction": {"r²SCAN+rVV10": [-3.6, -3.1, -2.7], "rev-vdW-DF2": [-4.9, -4.1, -3.6], "optB88-vdW": [-3.2, -2.8, -2.5], "HSE06-D3(BJ)": [-3.0, -2.6, -2.3], "ωB97M-V": [-4.5, -3.8, -3.3], "spread": [1.9, 1.5, 1.3]}}, {"equation": "O–[C₁₀H₂₃Si]* + MoO₂Cl₂ → O–MoOCl₂(O[C₁₀H₂₃Si])*, where the inhibitor's group is in square brackets", "note": "By r²SCAN+rVV10 at 400 °C its product mostly falls back, so its rate rests on the assumed further step, and would be higher if that is quicker.", "vibrations": "estimated", "over_its_transition_state_from_the_bound_molecule": {"log10_prefactor_per_second_at_400_C": 13.2, "log10_rate_constant_per_second": {"r²SCAN+rVV10": [-3.8, 0.0, 2.4], "rev-vdW-DF2": [-4.0, -0.2, 2.3], "optB88-vdW": [-3.8, 0.0, 2.4], "HSE06-D3(BJ)": [-5.5, -1.4, 1.3], "ωB97M-V": [-4.3, -0.4, 2.1], "spread": [1.7, 1.4, 1.1]}}, "log10_rate_per_site_per_second_if_it_were_the_only_reaction": {"r²SCAN+rVV10": [-11.9, -11.4, -11.9], "rev-vdW-DF2": [-13.4, -13.1, -13.4], "optB88-vdW": [-10.9, -11.0, -11.7], "HSE06-D3(BJ)": [-12.2, -11.5, -12.0], "ωB97M-V": [-11.8, -11.8, -12.3], "spread": [2.5, 2.1, 1.7]}}]}}, "run_times": ["annealing of the layer with the learned potential PET-MAD and D3(BJ), 2 runs (200 to 233 atoms): 1,495 to 1,581 s each on 16 vCPUs (AMD EPYC).", "search for the precursor's poses on the layer with the learned potential PET-MAD and D3(BJ), 2 runs (205 to 238 atoms): 1,392 to 1,463 s each on 16 vCPUs (AMD EPYC).", "search for the precursor's reaction in the layer with the learned potential PET-MAD and D3(BJ), 4 runs (205 to 238 atoms): 3,591 to 6,119 s each on 16 vCPUs (AMD EPYC).", "r²SCAN+rVV10 relaxation of a molecule in the DFT code, with the learned potential PET-MAD choosing the steps, 2 runs (2 to 5 atoms): 15 to 22 s each on 8 vCPUs (AMD EPYC).", "r²SCAN+rVV10 single point of a molecule in the DFT code, with a search for lower electronic states, 2 runs (2 to 5 atoms): 16 to 33 s each on 8 vCPUs (AMD EPYC).", "r²SCAN+rVV10 relaxation, with the learned potential PET-MAD choosing the steps, 24 runs (200 to 238 atoms): 35 to 867 s each on 16 vCPUs (AMD EPYC, Intel Xeon).", "anneals by molecular dynamics, and relaxations with a learned potential, and not DFT, 8 runs (205 to 238 atoms): 137 to 203 s each on one shared H100.", "r²SCAN+rVV10 single point, with a search for lower electronic states, 15 runs (200 to 238 atoms): 79 to 770 s each on 16 vCPUs (AMD EPYC, Intel Xeon).", "r²SCAN+rVV10 search for a saddle in the DFT code, with the learned potential PET-MAD choosing the steps, 7 runs (205 to 238 atoms): 130 to 618 s each on 16 vCPUs (AMD EPYC, Intel Xeon).", "rev-vdW-DF2 single point, with a search for lower electronic states, 3 runs (200 to 233 atoms): 80 to 107 s each on 16 vCPUs (AMD EPYC, Intel Xeon).", "optB88-vdW single point, with a search for lower electronic states, 3 runs (200 to 233 atoms): 57 to 129 s each on 16 vCPUs (AMD EPYC, Intel Xeon).", "HSE06-D3(BJ) single point, with a search for lower electronic states, 3 runs (200 to 233 atoms): 235 to 1,002 s each on 16 vCPUs (AMD EPYC, Intel Xeon).", "ωB97M-V single point, with a search for lower electronic states, 3 runs (200 to 233 atoms): 1,474 to 2,300 s each on 16 vCPUs (Intel Xeon).", "rev-vdW-DF2 single point of a molecule in the DFT code, with a search for lower electronic states, 2 runs (2 to 5 atoms): 15 to 16 s each on 8 vCPUs (AMD EPYC).", "optB88-vdW single point of a molecule in the DFT code, with a search for lower electronic states, 2 runs (2 to 5 atoms): 11 to 15 s each on 8 vCPUs (AMD EPYC).", "HSE06-D3(BJ) single point of a molecule in the DFT code, with a search for lower electronic states, 2 runs (2 to 5 atoms): 14 to 23 s each on 8 vCPUs (AMD EPYC).", "ωB97M-V single point of a molecule in the DFT code, with a search for lower electronic states, 2 runs (2 to 5 atoms): 35 to 38 s each on 8 vCPUs (AMD EPYC).", "rev-vdW-DF2 single points on 6 structures in the DFT code, with a search for lower electronic states, 2 runs (205 to 238 atoms): 396 to 770 s each on 16 vCPUs (AMD EPYC).", "optB88-vdW single points on 6 structures in the DFT code, with a search for lower electronic states, 2 runs (205 to 238 atoms): 476 to 543 s each on 16 vCPUs (AMD EPYC, Intel Xeon).", "HSE06-D3(BJ) single points on 6 structures in the DFT code, with a search for lower electronic states, 2 runs (205 to 238 atoms): 2,022 to 2,024 s each on 16 vCPUs (AMD EPYC).", "a run of the DFT code that needed more memory, 2 runs (205 to 238 atoms): 3,002 to 3,599 s each on 16 vCPUs (AMD EPYC, Intel Xeon).", "ωB97M-V single points on 6 structures in the DFT code, with a search for lower electronic states, 2 runs (205 to 238 atoms): 3,255 to 5,198 s each on 32 vCPUs (AMD EPYC).", "r²SCAN+rVV10 force constants by finite differences in the DFT code, 2 runs (200 to 205 atoms): 303 to 2,195 s each on 16 vCPUs (AMD EPYC, Intel Xeon).", "r²SCAN+rVV10 force constants by finite differences in the DFT code (5 atoms): 143 s on 8 vCPUs (AMD EPYC)."]}